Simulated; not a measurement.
{"formula": "InP0.244As0.756", "space_group": "F-43m", "property": "random alloy", "of": {"alloy": "InP1-xAsx", "x": 0.756}, "method": {"name": "r²SCAN+rVV10 on a special quasirandom cell of 90 atoms, at 0 K and without the entropy of mixing; the gap is HSE06's without spin–orbit coupling, self-consistent on one k-point, plus what a dense mesh adds in the end members, and with degenerate band edges averaged", "program": "The DFT code, and icet 4.0 for the arrangement", "known_error": "In our tests on 14 alloys of tetrahedral semiconductors, the gap (with spin–orbit coupling, where that was calculated) was on average 0.2 eV narrower than the measured one (mostly at low temperature); outside the nitrides the bowing was on average 0.1 eV off, and usually too small; and six alloys' interaction parameters lay on average 0.03 eV from those fitted to phase diagrams, usually above."}, "notes": ["The distances are means over each shared site's 4 nearest atoms.", "Our list of phases has no other structure of this formula, so none was compared."], "structure": {"cell": {"a": 6.033}, "sites": [["In", "4a", 0, 0, 0], [{"P": 0.244, "As": 0.756}, "4c", 0.25, 0.25, 0.25]], "relaxed_in": "r²SCAN+rVV10", "starting_structure": "one between the relaxed InP and InAs, both begun in the structure of InP, which is a measured one from the Crystallography Open Database"}, "values": {"band_gap_eV": 0.66, "band_gap_with_spin_orbit_eV": 0.57, "gap_type": "direct", "valence_top_at": "Γ", "conduction_bottom_at": "Γ", "bowing_at_this_x_eV": 0.08, "end_members_gaps_in_this_structure_eV": {"InP": 1.42, "InAs": 0.43}, "mixing_energy_meV_per_atom": 2.8, "interaction_parameter_eV_per_shared_site": 0.03, "formation_energy_eV_per_atom": -0.356, "density_g_per_cm3": 5.41, "volume_Å3_per_atom": 27.45, "volume_above_vegards_law_percent": -0.1, "mean_nearest_neighbour_distances_Å": {"In–P": 2.56, "In–As": 2.63}}, "ground_state": {"method": "r²SCAN+rVV10", "program": "dft", "energy_above_hull_meV_per_atom": 3}, "notes_on_the_results": {"notes": ["The gap with spin–orbit coupling is HSE06's, less the 0.09 eV that the coupling takes from r²SCAN+rVV10's gap in this cell.", "The structure is the supercell's average, in InP's symmetry, and the atoms lie up to 0.10 Å from its sites. A learned potential took the relaxation's first steps, and DFT finished it.", "The formation energy is relative to fcc In, grey As and black P (measured enthalpies start from red P or else from white P, which lies higher)."]}, "run_times": {"this_property": ["r²SCAN+rVV10 single point, 8 runs (2 atoms): from 2 s (9×9×9 k-mesh) to 17 s (360 k-points) on 4 vCPUs, summing to 39 s.", "r²SCAN+rVV10 relaxation, 2 runs (2 atoms, 4 steps): 5 s (6×6×6 k-mesh) and 9 s (12×12×12 k-mesh) on 4 vCPUs.", "r²SCAN+rVV10 relaxation (90 atoms, 2×2×2 k-mesh, 4 steps): 11 min on 16 vCPUs (AMD EPYC).", "r²SCAN+rVV10 single point with band energies, 7 runs (2 atoms): from 2 s (6×6×6 k-mesh, bands at 45 k-points) to 9 s (45 k-points, bands at 3 k-points) on 4 vCPUs, summing to 33 s.", "r²SCAN+rVV10 single point with band energies (90 atoms, 1 k-point, bands at 5 k-points): 9.7 min on 16 vCPUs (AMD EPYC).", "The learned potential PET-MAD, first guess at the structure, which DFT may not use (2 atoms): 12 s on 4 vCPUs (AMD EPYC).", "The learned potential PET-MAD, relaxations of the shaken end members, with the choice of their supercell (90 atoms): 77 s on 4 vCPUs (AMD EPYC).", "HSE06 single point with band energies, 4 runs (2 atoms, bands at 3 k-points): from 11 s (7×7×7 k-mesh) to 17 s (45 k-points) on 16 vCPUs, summing to 51 s.", "icet and the learned potential PET-MAD, search for a special quasirandom structure, and its relaxation to start DFT from (90 atoms): 42 s on 4 vCPUs (AMD EPYC).", "r²SCAN+rVV10+SOC single point with band energies, 2 runs (2 atoms, 45 k-points, bands at 3 k-points): 5 to 7 s each on 4 vCPUs (AMD EPYC).", "r²SCAN+rVV10+SOC single point with band energies (90 atoms, 1 k-point, bands at 1 k-point): 25 min on 32 vCPUs (AMD EPYC).", "HSE06 single point with unfolded bands (90 atoms, 1 k-point, bands at 2 k-points): 26 min on 32 vCPUs (AMD EPYC).", "Together these used 33 vCPU-hours.", "Its runs, timed or not, include those on its pure end members."]}}